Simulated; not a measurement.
{"formula": "LaPt2ZnGa2", "space_group": "P-3m1", "property": "optical response and colour of a metal", "method": {"name": "r²SCAN", "program": "dft", "known_error": "In our tests on 21 metals, its reflectance near 633 nm missed the measured one by 4 percentage points in the median, but by 19 to 28 in copper, TiN and AuAl₂, and in an earlier test by 38 in VN."}, "notes": ["The spectrum is that of independent particles, without local fields or spin–orbit coupling. The free electrons' damping isn't calculated, but taken as 0.1 eV. The transitions between bands are smeared by 0.1 eV, and their lifetimes, which would smooth peaks and dips, are left out.", "A reflectance is a flat surface's at normal incidence, and the colour is that of its mirror reflection in daylight. They and ε are means over polarisations. The film is free-standing and has that mean ε, and the sunlight is AM1.5G. The sphere is far smaller than the wavelength, and a value for a range is a mean over photon energy. The dip is the lowest clear local minimum from 390 to 750 nm, and its place is only rough.", "r²SCAN misplaces the f levels of La, so the transitions from or to them are unreliable.", "The lowest plasmon is taken as the first energy at which ε₁ rises through zero with an ε₂ under 2, or under 5 if that zero is sharp. The strongest peak of energy loss can lie far higher. Over 8 eV ε₁ often grazes zero, so the plasmon can be many eV wide, and another zero could have counted. Its energy hasn't been tested against measurement."], "structure": {"cell": {"a": 4.345, "c": 6.971}, "sites": [["La", "1a", 0, 0, 0], ["Pt", "2d", "1/3", "2/3", 0.3037], ["Zn", "1b", 0, 0, 0.5], ["Ga", "2d", "1/3", "2/3", 0.6873]], "relaxed_in": "r²SCAN", "starting_structure": "a calculated one from the Alexandria database"}, "values": {"unscreened_plasma_energy_of_free_electrons_eV": 5.27, "least_unscreened_plasma_energy_over_polarisations_eV": 2.37, "polarisation_of_plasmon_and_onset": "across c", "lowest_plasmon_eV": 13.72, "interband_onset_eV": null, "reflectance_percent": {"450 nm": 41, "550 nm": 48, "633 nm": 56, "650 nm": 59}, "permittivity_at_633_nm": {"ε1": -2.5, "ε2": 14}, "dip_in_reflectance": {"wavelength_nm": 450, "reflectance_percent": 41}, "interband_ε2": {"0.5 eV": 70, "0.75 eV": 34, "1 eV": 19, "1.25 eV": 17, "1.5 eV": 15, "2 eV": 14, "3 eV": 12, "5 eV": 8.2}, "plasmonic_quality_−ε1/ε2_at_633_nm": 0.18, "colour_CIELAB": {"L*": 76, "a*": 4, "b*": 7, "C*": 8}, "sunlight_absorbed_by_an_opaque_piece_percent": 38, "daylight_through_a_10_nm_film_percent": 33, "width_of_hyperbolic_range_eV": 0.07, "absorption_of_a_small_sphere_in_water_um2_per_um3": {"400 to 700 nm": 21, "700 to 1350 nm": 4.3}, "mean_interband_ε2_from_800_to_2500_nm": 26}, "ground_state": {"method": "r²SCAN", "program": "dft", "energy_above_hull_meV_per_atom": 63, "magnetic_order": "none"}, "notes_on_the_results": {"notes": ["The free electrons' plasma energy is 5.27 eV (6.2 across c and 2.4 along c). The plasmon is given for light polarised across c, where the crystal conducts best. That polarisation's ε₁ first rises through zero at 2.56 eV, but with an ε₂ of 9.2 that is too damped to count as a plasmon. The lowest zero that is sharp, or has little loss, is the plasmon at 13.72 eV. By axis, the lowest plasmons are: none under 8 eV (a zero at 2.56 eV is too damped) across c and 7.55 eV (a zero at 0.40 eV is too damped) along c.", "For light polarised across c, the ε₂ of the transitions between bands is already over 1 at 0.3 eV, the lowest energy that is looked at, so no onset is given. A clear window, in which it stays under 1 just above the plasmon, is looked for only where the plasmon lies under 5 eV.", "At 633 nm, by axis, ε is −5.5 + 8.6i across c and 3.5 + 25i along c.", "The absorption of a small sphere of it in water has no strong, clear peak between 0.5 and 5 eV, but rises to 58 μm² per μm³ by 5 eV. The sphere's plasmon needs ε₁ near −3.5 and a small ε₂.", "From 0.98 eV to 1.05 eV the crystal is hyperbolic: ε₁ is negative for one polarisation and positive for another, and in both larger in size than ε₂. The loss matters least at 1.00 eV, where ε is −51 + 23i across c and 20 + 20i along c. Its lower end is set by the positive ε₁, and just beyond it ε is 20 + 20i along c. Its upper end is set by the positive ε₁, and just beyond it ε is 21 + 21i along c."]}, "run_times": {"this_property": ["r²SCAN single point with independent-particle optics (6 atoms, 700 k-points, 100 bands, k·p interpolation between the k-points): 67 s on 4 vCPUs (AMD EPYC)."]}}